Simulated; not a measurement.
{"property": "capture of carriers at a defect's level", "host": "α-Al₂O₃", "formula": "Al2O3", "space_group": "R-3c", "defect": "C on a site of Al next to a vacancy of O", "symbol": "C_Al–v_O", "level": "(-2/-3)", "method": "Every value is calculated by DFT, and not measured, in our plane-wave PAW DFT code. Each is under its method's name: the screened hybrid HSE06; DD-r²SCAN, which is r²SCAN with a share of 1/ε∞ = 0.322 of unscreened exact exchange; the middle-range hybrid HISS; or plain r²SCAN, whose gap is too narrow. The cell has 190 sites, on r²SCAN's lattice, with one mean-value k-point and smooth cutoffs centred on 510 eV (HSE06 and HISS) and 540 eV (DD-r²SCAN and r²SCAN). Each charge's start came from a search of many sites, shapes and spins in r²SCAN and HSE06, on an earlier build. HSE06 relaxed those starts. To find two states that a downhill path joins, one charge's structure is then given the other charge and relaxed. Each method relaxed both states at those spins, and followed each along the line through the minima, with closed shells kept unpolarised. Lower electronic states were searched for at both minima's structures, and not at the other points. The points take a looser SCF tolerance than the default, which moved a test's energy by under 0.2 meV. Where the carrier leaves its orbital on the defect, the difference of the two curves is extended as a straight line. Levels have Kumagai and Oba's correction (Phys. Rev. B 89, 195205), and count from that method's own band edges. The ions beyond the cell are added, as a second vibration that a point charge displaces, to the relaxation energies, Huang–Rhys factors, light, barriers and cross-sections. Cross-sections follow Alkauskas, Yan and Van de Walle (Phys. Rev. B 90, 075202), on each method's anharmonic curves. All take HSE06's electron–phonon coupling with the bands within 26 meV of the edge, uncorrected for the cell's charge, and a point charge's Sommerfeld factor at HSE06's harmonic mean mass. That analysis is by our own code. There is no spin–orbit coupling, dispersion term, vibrational entropy or narrowing of the gap by vibrations.", "lab_check": {"result": "This kind missed most of the marks that were set before it was compared with measurements. Only its levels passed. The figures are HSE06's, mostly for Si, Ge and GaN, and no gate oxide or silicon nitride was checked.", "levels": "Passed in HSE06 and DD-r²SCAN, and missed in the other two. 55 of 57 were found, and missed by 0.13 eV on average (10% of the gap), and by up to 0.67. DD-r²SCAN's missed by 0.13, HISS's by 0.18 and r²SCAN's by 0.28. Differences within a host missed by 0.14 eV, which is 90% of their mean size, though those over 0.2 eV had the right sign in 93% of pairs. The only three in oxides (Ga₂O₃ and ZnO) were all about 0.4 eV too shallow (34 to 71% of their depth). HSE06's gaps of GaN and AlN are 8% too narrow, and the other hybrids' 5 to 16% too wide. Oxides' gaps may be further off.", "relaxation_energies": "Missed. 20 were too large by 0.17 eV on average (53% of the measured mean), as an offset and not a factor, and the other hybrids' were larger still. In GaN about 0.07 eV of that comes from how the measured ones are defined. Changes within a host were good to 28%, and those over 0.1 eV had the right sign in 96% of pairs. Ten phonon energies were 37% too low, largely as they leave out the ions beyond the cell.", "light": "Missed. All 16 energies were too low, by 0.45 eV on average (17%; DD-r²SCAN's missed by 12% and HISS's by 11%) and by up to 1.3 in ZnO, though changes over 0.2 eV within a host all had the right sign. Ten widths in GaN were within 11% on average, but their order was unreliable.", "cross_sections": "Missed badly. 30 of 44 got a value. The 16 that release under three times their relaxation energy were off by a median factor of 10, and by up to 10⁵. The other 14 were off by a median factor of about 6,000, and by up to 10¹⁰ or more, nearly all too low, as were all 7 at attractive centres.", "barriers": "Missed. The cross-sections' own had a value for only 11, which missed by 0.02 eV on average, or as much as their size. Of the 16 classical barriers on the curves, 8 were under 0.1 eV, and the rest were 0.12 to 2.3 eV. So a high barrier or a small cross-section here doesn't show that the real capture is slow."}, "known_error": "A random sample, of 69 levels of 25 defects, was repeated in HSE06 in a cell about twice as large, at one k-point. In gaps over 2 eV the levels moved by 0.3% of the gap on average, the relaxation energies by 1.5% of their mean and the barriers by 5% of theirs. In narrower gaps those were 1.3%, 7% and 27%, the last mostly in a few cases. Cross-sections typically moved under twofold, but at worst by over 10⁵ (in Ge). By the later, fuller set of those repeats, about one in nine distances between the minima, and one in seven Huang–Rhys factors, moved by 10% or more. Searching 26 crossings in all coordinates changed their barriers by about 20% of their mean, and lowered 5 by over 0.1 eV. In a small cell, VASP's HSE06 repeated 172 sums of the two relaxation energies to 0.3% of their mean in the wider gaps, and to 0.5% in the narrower. In one more it ended in another electronic state, and was 55% higher. A barrier that rests on an extended curve is rough. Searching 61 defects again, with three times the random moves, found a lower state at 7 of their 183 stable charges (4%).", "definitions": "Q is the mass-weighted distance along the straight line from the higher charge's minimum (x = 0) to the lower's (x = 1). A charge's relaxation energy is its energy at the other's structure above its own minimum. Its phonon energy is from the cell's curvature along Q about that minimum, and its Huang–Rhys factor counts the phonons in its relaxation. A barrier on the curves is the least classical energy at which the two states meet, with the carrier at its band's edge. Tunnelling or a crossing off the line can make a real activation energy far lower, and a repulsive centre's field adds to it. Marcus's is (released − λ)²/4λ, for the mean relaxation energy λ, where the two are within twofold. A capture is inverted if it releases more than the final charge's relaxation energy. Light's energies are vertical ones, between the level and that band's edge. They're given where they lie in the gap and both charges keep the carrier on the defect, and don't show that it glows. A width is at half height, for a Gaussian. It takes one vibration along the line for all those in the cell, and so is narrower than they would give wherever soft and stiff ones both take part. A cross-section is for direct capture by many phonons alone, into one final structure, and is the coefficient over √(3kT/m), with the density-of-states mass. It leaves out capture through excited or hydrogen-like states, other vibrations, Auger capture and light, so a real one can be far larger. The carrier is taken to be in its band, though many oxides trap holes by themselves. A host's atom between the sites, with an empty site beside it, has sometimes just swung aside by about 1 Å, with its bonds whole. A small v is a vacancy.", "notes_with_values_in_HSE06_unless_they_name_another_method": ["Some of these results are doubtful; see the notes after them."], "band_gap_eV": {"HSE06": 8.11, "DD-r²SCAN": 10.15, "HISS": 9.45, "r²SCAN": 7.15}, "level_above_valence_band_eV": {"HSE06": 2.77, "DD-r²SCAN": 3.81, "HISS": 3.35, "r²SCAN": 1.96}, "distance_between_the_minima_u½Å": {"HSE06": 8.55, "DD-r²SCAN": 7.42, "HISS": 7.59, "r²SCAN": 7.96}, "longest_move_of_an_atom_Å": {"HSE06": 1.21, "DD-r²SCAN": 1.05, "HISS": 1.07, "r²SCAN": 1.15}, "part_of_each_relaxation_energy_from_ions_beyond_the_cell_eV": 0.39, "states": [{"charge": -2, "net_spin_μB": 1, "structure_in_HSE06": "One C lies between the sites, with 1 O at 1.56 Å and 2 Al at 1.97 to 2.05 Å. A 6-fold site of Al is empty, 1.43 Å from the C. A 4-fold site of O is empty, 1.13 Å from the C. The two empty sites are 1.86 Å apart. Of the host's other atoms, these have drawn apart: O–Al from 1.97 to 2.59 Å, Al–O from 1.97 to 2.72 Å and Al–O from 1.97 to 2.73 Å.", "phonon_energy_meV": {"DD-r²SCAN": 36, "HISS": 38}}, {"charge": -3, "net_spin_μB": 0, "structure_in_HSE06": "One Al lies between the sites, with 5 O at 1.91 to 1.98 Å and 1 C at 2.00 Å. One C lies 0.47 Å from a 4-fold site of O, with 1 O at 1.92 Å and 4 Al at 1.95 to 2.50 Å. A 6-fold site of Al is empty, 2.04 Å from the Al and 3.66 Å from the C. A 6-fold site of Al is empty, 1.81 Å from the Al and 1.58 Å from the C. The two empty sites are 3.85 Å apart. Those two atoms are 2.00 Å apart.", "relaxation_energy_eV": {"HSE06": 5.04, "DD-r²SCAN": 5.19, "HISS": 5.21, "r²SCAN": 5.02}, "phonon_energy_meV": {"DD-r²SCAN": 49, "HISS": 49}, "Huang_Rhys_factor": {"DD-r²SCAN": 100.0, "HISS": 100.0}}], "electron_capture": {"reaction": "C_Al–v_O(-2) + e⁻ → C_Al–v_O(-3)", "centre": "repulsive", "energy_released_eV": {"HSE06": 5.34, "DD-r²SCAN": 6.34, "HISS": 6.09, "r²SCAN": 5.19}, "emitted_light_eV": {"HSE06": 0.3, "DD-r²SCAN": 1.15, "HISS": 0.88, "r²SCAN": 0.17}, "its_width_at_0_K_eV": {"DD-r²SCAN": 0.64, "HISS": 0.63}}, "hole_capture": {"reaction": "C_Al–v_O(-3) + h⁺ → C_Al–v_O(-2)", "centre": "attractive", "energy_released_eV": {"HSE06": 2.77, "DD-r²SCAN": 3.81, "HISS": 3.35, "r²SCAN": 1.96}, "barrier_rests_on_an_extended_curve_in": "DD-r²SCAN and HISS", "barrier_on_the_curves_eV": {"DD-r²SCAN": "over 2.5", "HISS": "over 2.5"}, "absorbed_light_that_frees_the_carrier_eV": {"HSE06": 7.81, "DD-r²SCAN": 9.0, "HISS": 8.56, "r²SCAN": 6.98}}, "agreement_between_methods": {"the_level_lies": {"in the gap's lower half": "HSE06, DD-r²SCAN, HISS and r²SCAN"}, "the_lower_barrier_on_the_curves_is": {"the electron's": "DD-r²SCAN and HISS"}}, "atoms_in_HSE06": {"orbital_that_takes_the_carrier": "By Löwdin's projections at x = 0.3 and one k-point, which can make like atoms differ, it has 67% on C1 (mostly p), 8% on Al3 (mostly p) and 6% on O6 (mostly p), and 0% on the half of the atoms that is furthest from the defect.", "bonds_and_near_distances_that_change_most_Å_from_-2_to_-3": ["O1–C1 1.564 → 2.729", "Al3–C1 2.988 → 1.982", "O2–Al2 2.882 → 1.951", "Al2–O1 2.585 → 1.905", "Al6–O1 2.055 → 1.824", "O5–Al5 1.848 → 2.064"], "columns": "atom | place at x = 0, in Å from the defect's middle | move to x = 1, in Å | moments at x = 0 and 1, in μB | Bader charges likewise", "nearest_atoms": ["C1 | -0.21 -0.22 0.51 | -0.21 0.80 -0.67 | 0.65 0.00 | -1.01 -1.76", "O1 | -0.54 -1.73 0.25 | 0.04 -0.39 0.05 | 0.05 0.00 | -1.44 -1.73", "Al1 | -2.00 0.67 1.00 | -0.03 0.03 -0.05 | 0.05 0.00 | 2.53 2.54", "Al2 | 0.41 -0.55 2.35 | 0.03 -0.13 -1.21 | 0.03 0.00 | 2.54 2.54", "Al3 | 0.54 2.06 -1.27 | -0.03 -0.09 0.06 | 0.03 0.00 | 2.57 2.55", "O2 | 2.34 -0.77 0.23 | -0.17 -0.02 0.04 | 0.03 0.00 | -1.69 -1.73", "Al4 | 0.53 2.20 1.54 | -0.04 0.02 -0.06 | 0.01 0.00 | 2.58 2.58", "O3 | 1.23 -1.96 -2.12 | 0.01 0.01 0.03 | 0.00 0.00 | -1.71 -1.71", "O4 | 1.24 0.71 -2.13 | 0.09 0.03 -0.05 | 0.01 0.00 | -1.71 -1.71", "O5 | -1.11 -0.62 -2.15 | 0.13 0.23 0.42 | 0.01 0.00 | -1.71 -1.49", "O6 | -1.39 -0.65 2.52 | 0.17 0.09 -0.28 | 0.07 0.00 | -1.71 -1.73", "O7 | -0.25 3.27 0.18 | -0.01 0.13 0.03 | 0.00 0.00 | -1.74 -1.73", "Al5 | 0.46 -0.63 -3.13 | 0.09 0.04 0.02 | 0.00 0.00 | 2.59 2.59", "Al6 | 0.49 -3.33 1.01 | 0.01 -0.13 0.01 | 0.00 0.00 | 2.58 2.58"]}, "host_crystal": {"primitive_cell_Å": ["-4.7596 0.0000 0.0000", "2.3798 -4.1219 0.0000", "-2.3798 1.3740 4.3321"], "supercell_matrix": [[-2, -3, -1], [0, 2, -1], [3, 0, -1]], "nearest_image_Å": 12.7, "means_over_directions_in_r²SCAN": {"optical_permittivity": 3.1, "static_permittivity": 10.1, "mean_longitudinal_optical_phonon_meV": 108}, "masses_of_one_band_and_valley_in_HSE06": {"electron": {"density_of_states": 0.38, "harmonic_mean": 0.38}, "hole": {"density_of_states": 2.1, "harmonic_mean": 0.9}}}, "notes_on_the_results": {"notes_with_values_in_HSE06_unless_they_name_another_method": ["This C_Al–v_O(-2) lies 1.96 eV above the lowest that was found at that charge, which is no longer the defect as it's named. The level between the two charges' lowest states is at 4.73 eV from the valence band's edge.", "In C_Al–v_O(-2), C has left its site.", "The search for starts, in HSE06 or r²SCAN, met a state well under its own lowest C_Al–v_O(-2), at this charge or another, in which the host had rearranged further or another defect had formed. That state wasn't taken as a start.", "The search for starts, in HSE06 or r²SCAN, met a state well under its own lowest C_Al–v_O(-3), at this charge or another, in which the host had rearranged further or another defect had formed. That state wasn't taken as a start.", "At its own structure C_Al–v_O(-3) has a lower electronic state than the one whose values are given: by 0.18 eV in DD-r²SCAN (net spin 0 μB), 0.06 eV in HISS (net spin 0 μB) and 0.08 eV in r²SCAN (net spin 0 μB).", "In C_Al–v_O(-3) an atom has taken another's site.", "In HSE06 and r²SCAN the two states didn't keep one localised orbital and their own minima along the line, so there are no curves.", "In DD-r²SCAN and HISS the carrier changes its orbital on the defect between the minima. The curves keep to one orbital, so barriers beyond that change are less sure.", "In DD-r²SCAN and HISS a curve has a hump between the minima, so the straight line is a poor path, and its barriers, phonon energies and cross-sections may be far off."]}, "run_times": ["HSE06 relaxation and search for lower electronic states in our DFT code, 3 runs (189 atoms): 20 to 36 s each on one H100.", "HSE06 in our DFT code: both charges' relaxations, the points of both curves, and the searches for lower electronic states (189 atoms): 225 s on one H100.", "HSE06 relaxation of the perfect supercell, and band edges in the primitive cell, in our DFT code (190 atoms): 22 s on one H200.", "HSE06 electron–phonon couplings with the band edges in our DFT code (189 atoms): 100 s on one H100.", "DD-r²SCAN in our DFT code: both charges' relaxations, the points of both curves, and the searches for lower electronic states (189 atoms): 468 s on one H100.", "DD-r²SCAN relaxation of the perfect supercell, and band edges in the primitive cell, in our DFT code (190 atoms): 14 s on one H200.", "HISS in our DFT code: both charges' relaxations, the points of both curves, and the searches for lower electronic states (189 atoms): 650 s on one H100.", "HISS relaxation of the perfect supercell, and band edges in the primitive cell, in our DFT code (190 atoms): 28 s on one H200.", "r²SCAN in our DFT code: both charges' relaxations, the points of both curves, and the searches for lower electronic states (189 atoms): 1,992 s on 32 vCPUs (AMD EPYC 9755).", "r²SCAN relaxation of the perfect supercell, and band edges in the primitive cell, in our DFT code (190 atoms): 12 s on 32 vCPUs (AMD EPYC)."]}